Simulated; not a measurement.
{"formula": "Nb3VMo", "space_group": "C2/m", "property": "magnetic moments under pressure", "method": {"name": "r²SCAN, from cells of slightly less and more volume with the shape and atoms relaxed, at 0 K", "program": "dft", "known_error": "In our tests of r²SCAN on three strongly magnetic metals, the net moment's fall with pressure was within 12% of the measured one in two of them, but three times too small in YFe₂, and in 29 crystals whose d ln m/d ln V was 1 or more, another meta-GGA found no magnetic order in half, and typically differed by a factor of two in the rest."}, "notes": ["The remaining notes are on the crystal's structure and ground state.", "r²SCAN can give a metal moments that are too large, or that the real one lacks, and can choose the wrong order."], "caution": "The crystal's structure or ground state is in some doubt; see the notes after the results.", "structure": {"cell": {"a": 13.3, "b": 4.584, "c": 5.548, "beta": 97.65}, "sites": [["Nb", "4i", 0.006, 0, 0.2537], ["Nb", "4i", 0.2027, 0, 0.6508], ["Nb", "4i", 0.3958, 0, 0.0514], ["V", "4i", 0.4029, 0, 0.5498], ["Mo", "4i", 0.1993, 0, 0.1533]], "relaxed_in": "r²SCAN", "starting_structure": "a calculated one from the Alexandria database"}, "values": {"log_moment_slope_with_log_volume": 3.98, "hydrostatic_bulk_modulus_GPa": 174}, "ground_state": {"method": "r²SCAN", "program": "dft", "energy_above_hull_meV_per_atom": 40, "magnetic_order": "antiferromagnetic"}, "notes_on_the_results": {"notes": ["With 2% less and more volume (steps of 0.02 in ln V), and the shape and atoms relaxed, in the same magnetic order, the pressure changes by +3.62 and −3.36 GPa, which is a bulk modulus of 174 GPa. Each 1% of volume changes a by 0.33%, b by 0.35% and c by 0.32%, and the angles too.", "The integral of the spin density's size, which is 0.39 μB per atom, changes by −8.34% when squeezed and by +7.59% when stretched, so d ln m/d ln V is 3.98.", "The remaining notes are on the crystal's structure and ground state.", "Against the structure on which the magnetic orders were first compared, the lowest one's relaxation strains the crystal by up to 1.4%."]}, "run_times": {"this_property": ["r²SCAN relaxation in a fixed cell, 9 runs (20 atoms, 288 k-points, spin-polarised): from 1.7 min (5 steps) to 2.7 min (4 steps) on 16 vCPUs (Intel Xeon), summing to 19 min."]}}